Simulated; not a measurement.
{"formula": "MgCdSe2", "space_group": "P3m1", "property": "self-trapping of a carrier as a small polaron", "of": {"carrier": "hole"}, "method": {"name": "r²SCAN+rVV10 supercell at one k-point, searched from several distortions in PBEsol, with the carrier's self-interaction avoided by taking its energy from an orbital of the distorted, neutral cell and its forces from a run with a twentieth of it, and corrected for the cell's size", "program": "VASP 6.6.1, with our DFT code for the permittivities, and pydefect 0.10.1 for the correction", "known_error": "In 34 cases in oxides and halides, of which only three were free holes, it agreed with measurement on whether a carrier traps itself."}, "notes": ["The remaining notes are on the crystal's structure and ground state.", "The gap in r²SCAN+rVV10 is typically 20 to 30% too narrow, by our tests."], "caution": "Some of these results are doubtful; see the notes after them.", "values": {"trapping_energy_eV": 0.0}, "structure": {"cell": {"a": 4.262, "c": 6.922}, "sites": [["Mg", "1a", 0, 0, 0], ["Cd", "1b", "1/3", "2/3", 0.4932], ["Se", "1a", 0, 0, 0.6285], ["Se", "1b", "1/3", "2/3", 0.1111]], "relaxed_in": "r²SCAN+rVV10", "starting_structure": "a calculated one from the Open Quantum Materials Database"}, "ground_state": {"method": "r²SCAN+rVV10", "program": "our DFT code", "energy_above_hull_meV_per_atom": 13, "magnetic_order": "none"}, "notes_on_the_results": {"notes": ["The supercell has 48 atoms, and its images lie 11.0 Å apart. In that cell, at one mean-value k-point, away from Γ, VASP relaxed four starting distortions with PBEsol, and then with r²SCAN+rVV10 the lowest that stayed localised and the likeliest that didn't. In r²SCAN+rVV10, at that k-point, the undistorted cell's highest filled orbital is 84% on Se and 16% on Cd, counting only what lies within spheres about the atoms. The hole's level is the energy of the highest filled orbital of the distorted, neutral cell.", "A localised hole is only metastable, and costs 0.33 eV more than a free one at the valence-band top. So the trapping energy is given as 0. Its level lies 0.67 eV above that edge, and the distortion costs 1.00 eV.", "70% of its orbital is on one Se. The Se's 3 bonds to Mg, of 2.57 Å, lengthen by 0.06 Å, and its bond to Cd, of 2.65 Å, lengthens by 0.96 Å. The Se moves 0.37 Å relative to those neighbours.", "These energies already include pydefect's correction for the cell's small size, mostly for the ions' polarisation beyond it. It lowers the hole's energy by 0.17 eV and deepens its level by 0.29 eV, but those parts depend on the supercell, and only the totals belong to the crystal. The correction uses a high-frequency permittivity of 5.2, and a static permittivity of 7.8 to 8.2 by axis.", "A starting distortion around a single atom was calculated for Se, and for no other element. The valence-band top is mixed with Cd's 4d levels, which r²SCAN+rVV10 puts too high. That favours a free hole, so a hole that would trap itself may have been missed."]}, "run_times": {"this_property": ["Our DFT code, r²SCAN single point, 2 runs (4 atoms): 7 s (108 k-points) and 9 s (450 k-points) on 4 vCPUs (AMD EPYC).", "Our DFT code, r²SCAN single point with band energies, 2 runs (4 atoms, 108 k-points): 6 s (bands at 3 k-points) and 8 s (bands at 69 k-points) on 4 vCPUs (AMD EPYC).", "Our DFT code, r²SCAN DFPT Γ-point phonons, permittivity and Born charges with their ground state (4 atoms, 196 k-points, further k-points of its own for the field's response): 58 s on 4 vCPUs (Intel Xeon).", "pydefect, finite-size charge corrections, 3 runs: 2 to 4 s each on 4 vCPUs (AMD EPYC), summing to 9 s."]}}